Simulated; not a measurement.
{"conductor": "Rh (fcc)", "boundary": "Σ5 (001) twist boundary", "disorientation_deg": 36.9, "guest": "O", "series": ["The resistance that guests add to the Σ5 (001) twist boundary of Rh (fcc)", "The resistance that O adds to conductors' grain boundaries"], "method": "Landauer transmission at zero bias between two semi-infinite perfect crystals, from plane-wave PAW DFT in our DFT code, in r²SCAN, PBEsol and LAK (the meta-GGA of Lebeda, Aschebrock and Kümmel), all on one structure. The junction's potential comes from a slab of 141 atoms, with about 15 Å or more of each crystal, k-points that span 38 Å or more, a Gaussian smearing of 0.1 eV and no search for lower electronic states. Each crystal's potential comes from a bulk run of its own. The plane waves fade out smoothly around 540 eV in r²SCAN, 510 eV in PBEsol and 570 eV in LAK. The conductance per area, G, is averaged over the electrons' energies at 300 K, with the atoms at rest, and is summed over 453 inequivalent k-points in r²SCAN, which the program refined. With G₁ and G₂ the perfect crystals' ballistic conductances, the specific resistance is 1/G − (1/G₁ + 1/G₂)/2, a formula that takes the arriving electrons' directions to be randomised. 1 fΩ m² is 10⁻¹⁵ Ω m². Those sizes and methods are of the cell with 2.77 guests per nm². The clean boundary has the same cutoffs, in its own repeat.", "structure_found_by": "The clean boundary is flat, ordered and at 0 K. 1,241 trials on interatomic potentials, ranked by the learned potential PET-MAD, proposed its forms. r²SCAN relaxed the best in a periodic bicrystal, whose boundaries are about 15 Å apart, and this is the lowest that ended soundly, or the simplest that ties with it. It was then set between two perfect crystals at r²SCAN's lattice, which were held at the offset of that bicrystal's grains, and r²SCAN relaxed the 23 Å between them again, in a slab with about 7 Å or more of each. At 1.38 guests per nm², a learned potential proposed the guest's sites, r²SCAN relaxed 22 of them, and the lowest sound one was taken. Each denser cell starts from that site in a smaller repeat, with no new search, so it needn't be the lowest form at its coverage, and whether it would form wasn't calculated. Every cell was relaxed as a bicrystal with guests at one of its two boundaries, whose grains could part and slide, and then between perfect crystals as the clean one was. The guests are an ordered array, and not a random one. The dilute guest had no moment over 0.1 μB, so no cell has spin.", "tests": "On 15 ordered grain boundaries in 11 conductors, 25 Å of each crystal in the slab changed the resistance by at most 0.5%. Relaxing a region about 10 Å thicker around each of those boundaries changed its resistance by at most 2%. As a second code, SIESTA with TBtrans repeated 200 of our smaller ordered boundaries in PBEsol, on the same structures and by the same formula. Of those, 95 had a guest, and 183 were drawn at random. It gave no result on 2 more. Our DFT code's whole resistance differed from SIESTA's by a median 1.3%, and by at most 20%. In seven null tests, in which the guest was the host's own atom in a shaken supercell, the resistance came within 1.5% of the clean boundary's, and our margin for a real change is twice that. Without the refined run, what the guests add in the main method moved by a median 0.2% of the clean boundary's resistance, and by at most 3%, in 51 cells of 19 cases. A null test at copper's coherent twin was then 3.6% off, so without that run the margin is 7% at a boundary that reflects under a tenth.", "lab_check": "We found no usable measurement of what a known amount of an impurity adds to a boundary's resistance. On elemental metals' clean boundaries this method missed its lab check, as in earlier studies, since real polycrystals resisted up to several times as much.", "the_dilute_site": {"about": "In r²SCAN, PBEsol and RPBE, on r²SCAN's structures, scaled to each method's lattice, at a fixed length and at 0 K. A negative energy favours the boundary over the guest's lowest site in the bulk. In 20 tests, twice the area moved such an energy by about 0.04 eV on average (3 to 6% of the mean size), and by 0.2 eV at most. The lab check above isn't of these energies.", "sort": "an added atom", "distance_from_the_boundary's_plane_A": 0.0, "segregation_energy_eV": {"r²SCAN": -1.34, "PBEsol": -1.49, "RPBE": -1.27}}, "by_coverage": [{"guests_per_nm2": 1.38, "guests'_spacing_along_their_rows_and_between_those_A": [8.5, 8.5], "doubts": ["Some of these results are doubtful; see the notes after them."], "results": {"r²SCAN": {"specific_resistance_fOhm_m2": 0.405, "conductance_per_fOhm_m2": 1.211, "perfect_crystal's_ballistic_conductance_per_fOhm_m2": 2.38, "percent_of_channels_reflected": 49.1, "percent_that_must_reflect_for_want_of_a_channel_at_the_same_wavevector_of_this_cell": 3.0, "program's_estimate_of_the_k_sum's_error_in_the_conductance_percent": 0.9}, "PBEsol": {"specific_resistance_fOhm_m2": 0.422, "conductance_per_fOhm_m2": 1.183, "perfect_crystal's_ballistic_conductance_per_fOhm_m2": 2.37, "percent_of_channels_reflected": 50.0, "percent_that_must_reflect_for_want_of_a_channel_at_the_same_wavevector_of_this_cell": 3.0, "program's_estimate_of_the_k_sum's_error_in_the_conductance_percent": 1.0}, "LAK": {"specific_resistance_fOhm_m2": 0.386, "conductance_per_fOhm_m2": 1.245, "perfect_crystal's_ballistic_conductance_per_fOhm_m2": 2.4, "percent_of_channels_reflected": 48.1, "percent_that_must_reflect_for_want_of_a_channel_at_the_same_wavevector_of_this_cell": 3.0, "program's_estimate_of_the_k_sum's_error_in_the_conductance_percent": 1.0}}, "clean_boundary's_specific_resistance_fOhm_m2": {"r²SCAN": 0.398, "PBEsol": 0.421, "LAK": 0.375}, "added_resistance_fOhm_m2": {"r²SCAN": 0.007, "PBEsol": 0.001, "LAK": 0.011}, "added_as_percent_of_the_clean": {"r²SCAN": 2, "PBEsol": 0, "LAK": 3}, "agreement": "The change is within our margin of 3% in some of the methods.", "in_r²SCAN": {"guest's_neighbours_within_1.25_times_its_shortest_bonds_A": {"Rh": [1.94, 1.94, 1.94, 1.94]}, "widening_over_the_clean_boundary_A": 0.07, "grains'_slide_from_the_start_A": 0.01, "largest_change_in_a_distance_under_3.5_A_from_the_start_A": 0.02, "guest's_Bader_charge_e": -0.87}, "notes_on_the_results": {"doubts": ["In r²SCAN and PBEsol and LAK this cell or the clean one lacks the second, refined self-consistent run, so their difference is less sure."]}}, {"guests_per_nm2": 2.77, "guests'_spacing_along_their_rows_and_between_those_A": [6.0, 6.0], "doubts": ["Some of these results are doubtful; see the notes after them."], "results": {"r²SCAN": {"specific_resistance_fOhm_m2": 0.404, "conductance_per_fOhm_m2": 1.214, "perfect_crystal's_ballistic_conductance_per_fOhm_m2": 2.38, "percent_of_channels_reflected": 49.0, "percent_that_must_reflect_for_want_of_a_channel_at_the_same_wavevector_of_this_cell": 5.0, "program's_estimate_of_the_k_sum's_error_in_the_conductance_percent": 0.8}, "PBEsol": {"specific_resistance_fOhm_m2": 0.414, "conductance_per_fOhm_m2": 1.194, "perfect_crystal's_ballistic_conductance_per_fOhm_m2": 2.36, "percent_of_channels_reflected": 49.5, "percent_that_must_reflect_for_want_of_a_channel_at_the_same_wavevector_of_this_cell": 5.0, "program's_estimate_of_the_k_sum's_error_in_the_conductance_percent": 0.8}, "LAK": {"specific_resistance_fOhm_m2": 0.391, "conductance_per_fOhm_m2": 1.238, "perfect_crystal's_ballistic_conductance_per_fOhm_m2": 2.4, "percent_of_channels_reflected": 48.4, "percent_that_must_reflect_for_want_of_a_channel_at_the_same_wavevector_of_this_cell": 4.0, "program's_estimate_of_the_k_sum's_error_in_the_conductance_percent": 0.8}}, "clean_boundary's_specific_resistance_fOhm_m2": {"r²SCAN": 0.398, "PBEsol": 0.421, "LAK": 0.375}, "added_resistance_fOhm_m2": {"r²SCAN": 0.006, "PBEsol": -0.007, "LAK": 0.016}, "added_as_percent_of_the_clean": {"r²SCAN": 1, "PBEsol": -2, "LAK": 4}, "agreement": "The change is within our margin of 3% in some of the methods.", "in_r²SCAN": {"guest's_neighbours_within_1.25_times_its_shortest_bonds_A": {"Rh": [1.94, 1.94, 1.94, 1.94]}, "widening_over_the_clean_boundary_A": 0.15, "grains'_slide_from_the_start_A": 0.01, "largest_change_in_a_distance_under_3.5_A_from_the_start_A": 0.09, "guest's_Bader_charge_e": -0.87}, "notes_on_the_results": {"doubts": ["In r²SCAN and PBEsol and LAK this cell or the clean one lacks the second, refined self-consistent run, so their difference is less sure."]}}], "the_boundary": {"about": "In r²SCAN, for the clean boundary in the periodic bicrystal. A bond joins atoms within 3.24 Å. An atom is disturbed if its neighbours lie, as a root mean square, over a tenth of the shortest bond from their places in either grain.", "lattice_constants_A": [3.801, 3.801, 3.801], "energy_J_m2": 1.203, "excess_volume_A3_per_A2": 0.25, "repeat's_area_A2": 36.1, "the_boundary's_plane_is": "no mirror or glide plane", "disturbed_atoms_per_nm2": 27.7, "net_bonds_missing_per_nm2": 22.2, "shortest_distances_A": {"bicrystal": {"Rh–Rh": 2.46}, "bulk": {"Rh–Rh": 2.69}}}, "structure_at_2.77_guests_per_nm2": {"guest's_place_among_the_atoms_between_counted_from_0": 30, "repeat_in_the_plane_A": [[6.0093, 0.0, 0.0], [0.0, 6.0093, 0.0]], "lower_crystal": {"fills_the_heights_below_A": 2.979, "vectors_A": [[-1.2019, 2.4037, 0.0], [-2.4037, -1.2019, 0.0], [1.8028, -0.6009, 1.9003]], "atoms_A": [["Rh", 4.816, 2.414, 7.73]]}, "atoms_between_A": [["Rh", 1.212, 3.615, 3.927], ["Rh", 4.816, 2.414, 3.928], ["Rh", 2.412, 1.213, 3.927], ["Rh", 0.009, 0.008, 3.929], ["Rh", 3.614, 4.82, 3.929], ["Rh", 3.013, 3.017, 5.824], ["Rh", 0.612, 1.812, 5.824], ["Rh", 4.216, 0.611, 5.822], ["Rh", 1.812, 5.419, 5.825], ["Rh", 5.418, 4.218, 5.822], ["Rh", 4.817, 2.414, 7.719], ["Rh", 3.612, 4.812, 7.724], ["Rh", 0.014, 0.017, 7.724], ["Rh", 2.418, 1.213, 7.733], ["Rh", 1.207, 3.615, 7.733], ["Rh", 3.019, 3.012, 9.625], ["Rh", 4.213, 0.591, 9.63], ["Rh", 0.608, 1.816, 9.625], ["Rh", 5.423, 4.238, 9.63], ["Rh", 1.813, 5.419, 9.637], ["Rh", 4.819, 2.414, 11.47], ["Rh", 2.407, 1.202, 11.538], ["Rh", 1.221, 3.627, 11.538], ["Rh", 0.028, 0.002, 11.552], ["Rh", 3.6, 4.827, 11.552], ["Rh", 5.436, 4.03, 13.369], ["Rh", 4.202, 0.799, 13.369], ["Rh", 2.996, 3.022, 13.395], ["Rh", 0.633, 1.807, 13.395], ["Rh", 1.815, 5.419, 13.62], ["O", 4.82, 5.419, 14.581], ["Rh", 4.82, 2.415, 15.541], ["Rh", 1.209, 1.233, 15.766], ["Rh", 2.423, 3.596, 15.766], ["Rh", 0.2, 4.803, 15.792], ["Rh", 3.431, 0.027, 15.792], ["Rh", 5.412, 0.628, 17.609], ["Rh", 4.228, 4.201, 17.609], ["Rh", 0.603, 3.007, 17.623], ["Rh", 3.028, 1.822, 17.623], ["Rh", 1.816, 5.419, 17.691], ["Rh", 4.82, 2.415, 19.525], ["Rh", 6.002, 4.814, 19.531], ["Rh", 3.639, 0.015, 19.531], ["Rh", 2.414, 3.62, 19.536], ["Rh", 1.218, 1.209, 19.536], ["Rh", 3.017, 1.809, 21.428], ["Rh", 0.615, 3.02, 21.428], ["Rh", 4.213, 4.213, 21.437], ["Rh", 1.816, 5.419, 21.442], ["Rh", 5.428, 0.615, 21.437], ["Rh", 1.214, 1.213, 23.337], ["Rh", 0.012, 4.818, 23.339], ["Rh", 4.821, 2.414, 23.336], ["Rh", 3.619, 0.01, 23.339], ["Rh", 2.418, 3.615, 23.337], ["Rh", 3.017, 1.813, 25.234], ["Rh", 1.816, 5.418, 25.234], ["Rh", 0.615, 3.014, 25.234], ["Rh", 5.42, 0.611, 25.232], ["Rh", 4.222, 4.216, 25.232]], "upper_crystal": {"fills_the_heights_above_A": 26.182, "vectors_A": [[-2.4037, 1.2019, 0.0], [-1.2019, -2.4037, 0.0], [1.8028, 0.6009, 1.9003]], "atoms_A": [["Rh", -0.587, 6.62, 21.431]]}}, "run_times": ["r²SCAN relaxation between two leads, in our DFT code (100 atoms): 15 s on one H200.", "r²SCAN relaxation of a bicrystal and its third vector, in our DFT code, 3 runs (76 to 151 atoms): 81 to 244 s each on 32 vCPUs (AMD EPYC).", "r²SCAN relaxation between two leads, in our DFT code, 2 runs (101 to 201 atoms): 22 to 40 s each on one H100.", "r²SCAN transmission in our DFT code, 3 runs (140 to 281 atoms): 135 to 443 s each on one H100.", "PBEsol transmission in our DFT code, 3 runs (140 to 281 atoms): 108 to 300 s each on one H100.", "LAK transmission in our DFT code, 2 runs (141 to 281 atoms): 139 to 339 s each on one H100.", "LAK transmission in our DFT code (140 atoms): 3,527 s on 32 vCPUs (Intel Xeon).", "r²SCAN relaxation of a bicrystal and its third vector, in our DFT code (75 atoms): 55 s on 16 vCPUs (AMD EPYC)."]}